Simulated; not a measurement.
{"step": "CCCHCCF2* → CCCHCCF* + F*", "face": "θ-CuAl₂(101)", "about": "Part of a network of reactions for the thermal atomic layer deposition of CuAl2 on itself. The slab was cut from the crystal at rev-vdW-DF2's lattice (a = 6.044, c = 4.870 Å), and is 6.3 Å thick, with its lowest 42% of atoms held and Al and Cu outermost. In rev-vdW-DF2 its surface energy is 20% above that of the lowest face that was tried, (001), at chemical potentials midway between those of the film's equilibria with its two neighbouring solids. In rev-vdW-DF2's tests of this slab with Cl, CO and an adatom, a finer k-mesh than the energies' moved an energy of adsorption by up to 0.03 eV (2.5%), a wider cell (where the site was the same) by 0.01 eV (1.1%), and more held layers by 0.11 eV (10.4%), where the percentages are of those energies' mean size. By rev-vdW-DF2's static energies this ending would take up more Al even at the film's Al-poor limit, so a lone fragment here binds to a face that would probably be partly covered. The film is taken to be this form of the crystal, though it may grow in another, or be amorphous.", "method": "Plane-wave PAW DFT in our DFT code. rev-vdW-DF2 made the structures and vibrations, from starts that learned potentials proposed, and r²SCAN+rVV10, optB88-vdW and RPBE are single points on those structures. optB88-vdW is close kin to rev-vdW-DF2, so their agreement shows little, and RPBE has no dispersion, so it binds large fragments too weakly. A star marks what is adsorbed. Each fragment is alone in its cell on a clean face, where a film that grows is crowded and rough. Energies are electronic, with no zero-point energy unless they say so. The slab is Al48Cu24, with its lowest 30 atoms held, in a cell of 1.41 nm² by 22.5 Å, with a dipole correction. Its k-mesh is 2×2 shifted for structures and 3×3 shifted for energies, which are extrapolated from a Gaussian smearing of 0.2 eV. Each energy had a search for lower electronic states. rev-vdW-DF2's also tested for a magnet, and the other methods have spin only where it found one. Wavenumbers are with the slab held still, so by the reduced mass the stretch of a bond to one of its atoms is too low, by up to about half where that atom is much the lighter. Reactants and products are each at their lowest found, and apart, from runs that aren't among those timed here. Atoms count as bonded within 1.22 times the sum of their covalent radii plus 0.1 Å, and hollows of different stacking aren't told apart.", "search": "The learned potential PET-MAD began 18 scans and 40 guesses with the bonds half made, and refined the lowest, which it also tried at 24 other places. Another learned potential climbed from 32 copies of the lowest tops. DFT tried 3 of the lowest paths, and a lower one may exist. Moves between sites and conformers are taken to be faster than the step. One calculator jumped between all these structures, which is the likely cause of any warning on its trajectory's energy.", "known_errors": ["Against 15 barriers of small molecules on Ru, Rh, Ir and NiAl, derived from measurements (three are those of functionals that match molecular beams, one of them RPBE), the mean absolute error was 0.41 eV (46% of the mean size) in rev-vdW-DF2, 0.50 (55%) in r²SCAN+rVV10, 0.35 (39%) in optB88-vdW and 0.16 (18%) in RPBE. On average rev-vdW-DF2 put the 7 from the gas 0.56 eV (77%) too low, the 5 splittings on the surface 0.29 eV (31%) too low and the 3 recombinations 0.28 eV (22%) too high. In rev-vdW-DF2, 29 differences between them of over 0.2 eV (0.87 on average) were 58% off, and 86% had the right sign. So rev-vdW-DF2 missed our pass mark (0.2 eV and 25%, with differences under 50% off and 85% right in sign). RPBE met it. Trends between faces are barely tested. No measured case had a halogen, a precursor or a large ligand, or was on Mo or a silicide.", "A random 162 steps were searched again on PET-MAD alone, about three times as hard and from another seed. In rev-vdW-DF2 its top was over 0.1 eV lower (about 14% of a typical barrier) in 24, and that much higher in 11. Only 10 of the lower ones were converged saddles that lead to the products, and those were at most 0.5 eV lower.", "As a test of the program alone, VASP made r²SCAN+rVV10 single points on the same structures for 1099 steps of smaller fragments without spin. Its barriers differed from our DFT code's by a mean 0.004 eV (0.6% of their mean size), and by at most 0.03."], "outcome": "The top is a saddle that was converged on DFT's forces, with a negative curvature along its mode. DFT relaxations from its two sides gave the structures before and after it. Those could stop at 0.05 eV/Å, so either may be a shelf and no true minimum.", "top_above_the_reactants_eV": {"rev-vdW-DF2": 0.57, "r²SCAN+rVV10": 0.54, "optB88-vdW": 0.59, "RPBE": 0.55, "range": "0.05 eV, 9% of their mean size (0.05 eV without RPBE)"}, "reaction_energy_eV": {"rev-vdW-DF2": -1.42, "r²SCAN+rVV10": -1.61, "optB88-vdW": -1.5, "RPBE": -1.49, "range": "0.19 eV, 13% of their mean size (0.19 eV without RPBE)", "signs": "agree"}, "rates": {"about": "By transition-state theory, at kT/h over the highest in free energy of the top and the two sides, with no tunnelling, diffusion or count of equivalent paths. Where two fragments meet, a constant is per site, and is to be multiplied by both coverages. The adsorbate's atoms vibrate harmonically on a rigid slab, with imaginary modes and those under 50 cm⁻¹ raised to that, which understates the entropy of what is loosely bound.", "°C": [200, 300, 400], "forward": {"rev-vdW-DF2_zero_point_change_to_the_top_eV": -0.04, "rev-vdW-DF2_prefactor_over_the_top_at_300_°C_per_s": "1.6e+12", "log10_rate_constant_per_s": {"rev-vdW-DF2": [6.5, 7.5, 8.3], "r²SCAN+rVV10": [6.9, 7.8, 8.5], "optB88-vdW": [6.3, 7.4, 8.1], "RPBE": [6.8, 7.8, 8.5], "range": [0.6, 0.4, 0.4], "range_without_RPBE": [0.6, 0.4, 0.4]}}, "backward": {"rev-vdW-DF2_zero_point_change_to_the_top_eV": 0.03, "rev-vdW-DF2_prefactor_over_the_top_at_300_°C_per_s": "6.8e+11", "log10_rate_constant_per_s": {"rev-vdW-DF2": [-9.7, -5.9, -3.3], "r²SCAN+rVV10": [-11.3, -7.3, -4.5], "optB88-vdW": [-10.7, -6.8, -4.0], "RPBE": [-10.2, -6.3, -3.7], "range": [1.6, 1.4, 1.2], "range_without_RPBE": [1.6, 1.4, 1.2]}}}, "in_rev-vdW-DF2": {"apart": {"CCCHCCF2*": "C to 4 Al; C to 1 Al and 1 Cu; C to 1 Al", "CCCHCCF*": "C to 2 Al and 1 Cu; C to 1 Al; C to 1 Al and 1 Cu (×2)", "F*": "F to 1 Al"}, "along_the_path": {"before": {"eV_against_the_top_on_the_structures_mesh": -0.02, "parting_C6–F8_Å": 1.4, "bonded": "C to 2 Al and 1 Cu; C to 1 Al and 1 Cu; C to 1 Al"}, "top": {"eV_against_the_top_on_the_structures_mesh": 0.0, "parting_C6–F8_Å": 1.47, "bonded": "C to 2 Al and 1 Cu; C to 1 Cu; C to 1 Al; F to 1 Al"}, "after": {"eV_against_the_top_on_the_structures_mesh": -1.05, "parting_C6–F8_Å": 3.57, "bonded": "C to 2 Al and 1 Cu; C to 1 Cu; C to 1 Al; F to 2 Al"}}, "at_the_top": {"bonds_to_the_slab_Å": {"C1–Cu(s)": [1.99], "C1–Al(s)": [2.06, 2.47], "C5–Cu(s)": [1.96], "C6–Al(s)": [2.08], "F8–Al(s)": [2.31]}, "own_bonds_Å": {"C1–C2": 1.26, "C2–C3": 1.39, "C3–H4": 1.1, "C3–C5": 1.38, "C5–C6": 1.45, "C6–F7": 1.37, "C6–F8": 1.47}, "bader_charge_e": -2.11, "bader_charges_e": {"C1": -0.76, "C2": -0.37, "C3": 0.05, "H4": 0.07, "C5": -0.24, "C6": 0.45, "F7": -0.63, "F8": -0.68}, "work_function_eV": {"clean": 4.6, "with_it": 4.73}, "d_band_centre_of_the_bonded_atoms_when_clean_eV": -3.3, "largest_move_of_a_slab_atom_Å": 0.5, "wavenumbers_cm-1": "47 116 123 168 178 219 258 278 329 348 430 484 503 556 662 744 809 915 1044 1131 1240 1421 1884 3017", "structure_Å": "C1 0.00 0.00 1.04; C2 0.54 0.96 1.66; C3 1.14 2.11 2.17; H4 0.82 2.49 3.15; C5 2.10 2.77 1.43; C6 2.52 4.12 1.73; F7 2.27 4.63 2.97; F8 3.98 4.26 1.59; Al(s) 1.75 0.00 -0.70; Cu(s) -0.21 -1.56 -0.18; Al(s) -1.52 0.76 -0.12; Cu(s) 2.79 2.24 -0.32; Al(s) 1.68 4.87 -0.02; Al(s) 4.79 3.95 -0.55"}}, "doubts": ["Some of these results are doubtful; see the notes after them."], "notes_on_the_results": {"doubts": ["On a rigid slab the saddle has no imaginary mode, so its lowest one is left out of the rates."]}, "run_times": ["a search for a fragment's poses with the learned potential PET-MAD (80 atoms): 754 s on 16 vCPUs (AMD EPYC).", "a search for a step's saddles with the learned potential PET-MAD (80 atoms): 558 s on 16 vCPUs (AMD EPYC).", "rev-vdW-DF2 search for a saddle and its ends in our DFT code, with the learned potential PET-MAD choosing the steps, 2 runs (80 atoms): 710 to 1,264 s each on 16 vCPUs (Intel Xeon).", "rev-vdW-DF2 relaxation of a slab in our DFT code (72 atoms): 53 s on 16 vCPUs (Intel Xeon).", "rev-vdW-DF2 single point on a slab in our DFT code, with a search for lower electronic states, 3 runs (72 to 80 atoms): 18 to 420 s each on 16 vCPUs (AMD EPYC, Intel Xeon).", "r²SCAN+rVV10 single point on a slab in our DFT code, with a search for lower electronic states, 2 runs (72 to 80 atoms): 152 to 231 s each on 16 vCPUs (Intel Xeon).", "optB88-vdW single point on a slab in our DFT code, with a search for lower electronic states, 2 runs (72 to 80 atoms): 28 to 120 s each on 16 vCPUs (AMD EPYC, Intel Xeon).", "RPBE single point on a slab in our DFT code, with a search for lower electronic states, 2 runs (72 to 80 atoms): 21 to 62 s each on 16 vCPUs (AMD EPYC, Intel Xeon).", "searches for saddles and their ends with a learned potential, and not DFT (80 atoms): 28 s on one shared H100.", "rev-vdW-DF2 force constants of an adsorbate by finite differences in our DFT code, 2 runs (80 atoms): 368 to 999 s each on 16 vCPUs (AMD EPYC, Intel Xeon)."]}